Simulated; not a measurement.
{"formula": "Ta3NbMn4", "space_group": "Pmmm", "property": "orbital make-up of the electronic states", "method": {"name": "r²SCAN, with Löwdin's projections of the states", "program": "our DFT code", "known_error": "In our tests on 61 crystals, our DFT code and VASP agreed within 0.05 eV on a centre and 1 point on a share nine times in ten, but another choice of orbitals often changes a share by 10 to 60% of itself, and typically moves a centre by 0.1 eV, or by 0.3 for an early metal's d and 0.7 for a metal's p."}, "notes": ["Our DFT code projects the states on free atoms' orbitals, made orthogonal by Löwdin's method, and our own script averages over energy, so counts and shares are approximate.", "A shell's centre is the mean energy of the middle 80% of its filled states, over all its element's atoms, and its marks are the means around their 10% and 90% points. Its count includes its share of the bonds, so a formally empty shell has one too.", "Energies are from the Fermi level, and states are counted down to −12 eV, or −17 for Ta 5d and Nb 4d. A shell may have gaps between its marks, so its centre is a mean and needn't be a level. Weight in a distant band can pull a mark far out, and the centre too.", "Densities of states are of both spins, and are converged to about 5%, except beside narrow peaks and in dips. Those at the Fermi level are averaged over about 0.1 eV, so beside a steep edge they take in its tail.", "The rest of the states lies in shells that aren't named, such as most elements' outer s, or in no orbital, as between the atoms. Most metals' empty p shells aren't projected on, so their neighbours' counts and shares take in part of that weight.", "These states are calculated without spin–orbit coupling, which would split Ta 5d."], "structure": {"cell": {"a": 3.045, "b": 4.309, "c": 8.619}, "sites": [["Ta", "1a", 0, 0, 0], ["Ta", "2r", 0, 0.5, 0.2496], ["Nb", "1c", 0, 0, 0.5], ["Mn", "1f", 0.5, 0.5, 0], ["Mn", "1h", 0.5, 0.5, 0.5], ["Mn", "2s", 0.5, 0, 0.2495]], "relaxed_in": "r²SCAN", "starting_structure": "a calculated one from the Alexandria database"}, "values": {"filled_shells": {"Ta 5d": {"electrons_per_atom": 4.0, "centre_eV": -2.83, "lower_mark_eV": -4.6, "upper_mark_eV": -1.2}, "Nb 4d": {"electrons_per_atom": 4.3, "centre_eV": -2.8, "lower_mark_eV": -4.5, "upper_mark_eV": -1.2}, "Mn 3d": {"electrons_per_atom": 6.0, "centre_eV": -1.91, "lower_mark_eV": -3.7, "upper_mark_eV": -0.8}}, "states_at_the_fermi_level_per_eV_per_atom": 0.23, "mean_states_per_eV_per_atom_in_ranges_from_the_fermi_level": {"−1.5 to 0 eV": 1.13, "−0.3 to 0 eV": 0.25, "0 to 0.3 eV": 0.24, "0 to 1.5 eV": 1.05}, "shares_at_the_fermi_level_percent": {"Mn 3d": 47, "Ta 5d": 20, "Nb 4d": 9, "the rest": 25}, "states_at_the_fermi_level_per_eV_per_atom_of_its_element": {"Ta 5d": 0.12, "Nb 4d": 0.16, "Mn 3d": 0.22}}, "ground_state": {"method": "r²SCAN", "program": "our DFT code", "energy_above_hull_meV_per_atom": 13, "magnetic_order": "none"}, "notes_on_the_results": {"notes": ["Within 1.5 eV of the Fermi level the density of states, per eV and atom and averaged over about 0.1 eV, is highest (2.77) at +1.20 eV. Within 1.5 eV of the Fermi level it is lowest (0.23) at the Fermi level."]}, "run_times": {"this_property": ["Our DFT code, r²SCAN single point with density of states (8 atoms, 384 k-points, 2,640-point k-mesh for the density of states): 25 s on 16 vCPUs (AMD EPYC)."]}}